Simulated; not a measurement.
{"formula": "Li3BN2", "space_group": "P2_1/c", "property": "point defect", "of": {"defect": "Li vacancy", "site": ["Li", "4e", 0.2487, 0.5126, 0.1247]}, "method": {"name": "HSE06 supercell at one k-point, with the atoms held where r²SCAN left them after a search in PBEsol, and corrected for its size", "program": "VASP 6.6.1, with our DFT code for the band gap and the permittivities, and pydefect 0.10.1 for the correction", "known_error": "This sort of defect wasn't checked systematically, but donors' levels deeper than 0.1 eV were 0.3 eV from measured ones on average, and anion vacancies' 0.5 eV; it binds localised holes less deeply than our study in r²SCAN, by up to 2 eV in the widest gaps."}, "notes": ["The remaining notes are on the crystal's structure and ground state.", "The gap in r²SCAN is typically 20 to 30% too narrow, by our tests."], "caution": "Some of these results are doubtful; see the notes after them.", "structure": {"cell": {"a": 5.105, "b": 7.039, "c": 6.722, "beta": 112.85}, "sites": [["Li", "4e", 0.2428, 0.2078, 0.3136], ["Li", "4e", 0.2487, 0.5126, 0.1247], ["Li", "4e", 0.2503, 0.5167, 0.5012], ["B", "4e", 0.2851, 0.6803, 0.8239], ["N", "4e", 0.0652, 0.5618, 0.7813], ["N", "4e", 0.4938, 0.2032, 0.1338]], "relaxed_in": "r²SCAN", "starting_structure": "a calculated one from the Materials Project"}, "values": {"host_band_gap_eV": 4.7, "stable_charges": [0, -1], "further_charges_may_be_stable": true, "transition_levels": [{"charges": "0/-1", "above_valence_band_eV": null, "below_conduction_band_eV": null}]}, "ground_state": {"method": "r²SCAN", "program": "our DFT code", "energy_above_hull_meV_per_atom": 0, "magnetic_order": "none"}, "notes_on_the_results": {"notes": ["Charges from +1 to −1 were calculated, in a supercell of 96 atoms whose images lie 9.7 Å apart. There, at one mean-value k-point, away from Γ, VASP relaxed 13 defect structures with PBEsol, and then, with r²SCAN, the best at each charge that the defect held. A relaxation stops, often at its first step in the second functional, once it is predicted to gain under 4 meV more in the first or 8 meV in the second, and that gain is counted. One that runs out of steps may have up to 50 meV left. The size correction (after Kumagai and Oba) uses a static permittivity of 7.7 to 11.2 by axis. Of three sites it is on the one that is lowest at a charge of −1, by 0.09 and 0.51 eV in PBEsol. Its other charges were started only there, and on another site its levels may differ.", "VASP then ran HSE06 on two of the defect's structures and on the perfect cell, with the atoms held. Those are the states that were stable in r²SCAN or might become so, and the hybrid hasn't tested any other charge. The valence-band top is the perfect cell's highest level, moved by r²SCAN's step from its k-point to the true top, and the gap of 4.7 eV is HSE06's by our DFT code.", "As the Fermi level rises through the gap, the defect's charge goes from 0 to −1. (0/−1) isn't settled: at a charge of 0, the study in r²SCAN, with self-interaction taken out, traps its hole, and the hybrid binds it less than that study does, and by under 0.6 eV if at all, on a structure from that study. It isn't known whether the defect can turn positive.", "Counting from the valence-band top, the study from r²SCAN's energies, in the same gap, has (0/−1) at 0.91 eV. That study's energy at a charge of 0 isn't plain r²SCAN's, whose self-interaction tends to spread a carrier. The trapped hole's energy is taken from its orbital, as calculated in the same structure without that carrier.", "At a charge of −1, its 3 nearest N (at first 2.01 to 2.16 Å away) move about 0.2 Å outwards, its nearest B (at first 2.41 Å away) moves about 0.05 Å outwards, and its nearest Li (at first 2.45 Å away) moves about 0.35 Å inwards.", "With self-interaction taken out, the study in r²SCAN traps a hole 0.91 eV from the valence-band top, at a charge of 0. Methods can differ by half an eV or more on such a carrier, even on one structure.", "These further numbers aren't settled. A state at a charge of 0 isn't counted, since a carrier is bound less than in r²SCAN with its self-interaction taken out. If it is counted, then by HSE06's own states, at 0 and −1, (0/−1) lies 0.40 eV above the valence-band top.", "No starting structure put a second hole into the first one's distortion, so a state with two may lie lower than any here, which would deepen its level or add one.", "HSE06 often makes so wide a gap too narrow, by a few tenths of an eV or, in the widest, by over 2 eV, so levels may lie further from one edge or both than is given, and one just inside the true gap may be missed."]}, "run_times": {"this_property": ["Our DFT code, r²SCAN single point (24 atoms, 48 k-points): 10 s on 4 vCPUs (Intel Xeon).", "Our DFT code, HSE06 single point with band energies (24 atoms, 24 k-points, bands at 3 k-points): 40 s on 16 vCPUs (AMD EPYC).", "Our DFT code, r²SCAN single point with band energies (24 atoms, 90 k-points, bands at 4 k-points): 18 s on 4 vCPUs (AMD EPYC).", "Our DFT code, r²SCAN DFPT Γ-point phonons, permittivity and Born charges with their ground state (24 atoms, 48 k-points, further k-points of its own for the field's response): 36 s on 16 vCPUs (AMD EPYC).", "pydefect, finite-size charge corrections, 19 runs: 2 to 5 s each on 4 vCPUs, summing to 48 s.", "Its runs, timed or not, include those on the perfect crystal, and the semilocal search for the defect's structures."]}}